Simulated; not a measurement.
{"formula": "CdNi2TeO6", "space_group": "R3", "property": "electric field gradients and quadrupole couplings", "method": {"name": "r²SCAN+U (U = 2.4 eV on Ni)", "program": "our DFT code", "known_error": "In our tests on 74 crystals, none a known magnet or with a U, 83 quadrupole couplings lay typically 10% from the measured ones, but small ones can be far off, and in four salts with nearly degenerate d orbitals Fe's Mössbauer splittings were mostly 1.6 to 3 times too large."}, "notes": ["The gradients are for atoms at rest. Vzz is the tensor's principal value of largest size. A coupling is the size of eQVzz/h, for the isotope's tabulated quadrupole moment Q (Stone, IAEA, INDC(NDS)-0833, 2021). A site's number counts its element's sites in the structure's order.", "Spin–orbit coupling is left out, which can move the gradients at and beside Te. In our tests it moved some heavy elements' by next to nothing, and Bi's in Bi₂Se₃ by over half.", "The gradients are those of the magnetic state, whose order, uneven filling of the orbitals or slight distortion can give a site a gradient or an asymmetry that the structure's symmetry forbids. Where it makes a site's atoms differ, the largest is given. An NQR line leaves out the hyperfine field of that order, which would split it.", "The remaining notes are on the crystal's structure and ground state.", "In our tests on oxides of divalent Mn or Ni, the gap in r²SCAN with a U was mostly too narrow, by up to 1.8 eV.", "r²SCAN+U can choose the wrong magnetic order, or give one to a crystal that really has none."], "caution": "Some of these results are doubtful; see the notes after them.", "values": {"sites": {"Cd": {"Vzz_1e21_V_per_m2": 7.02, "asymmetry": 0.0}, "Ni1": {"Vzz_1e21_V_per_m2": 0.47, "asymmetry": 0.0, "isotope": "61Ni", "quadrupole_coupling_size_MHz": 1.85, "highest_NQR_line_MHz": 0.927}, "Ni2": {"Vzz_1e21_V_per_m2": 0.47, "asymmetry": 0.0, "isotope": "61Ni", "quadrupole_coupling_size_MHz": 1.84, "highest_NQR_line_MHz": 0.918}, "Te": {"Vzz_1e21_V_per_m2": 1.37, "asymmetry": 0.0}, "O1": {"Vzz_1e21_V_per_m2": 11.7, "asymmetry": 0.52, "Vzz_axis": "towards a neighbouring Te", "isotope": "17O", "quadrupole_coupling_size_MHz": 7.27, "highest_NQR_line_MHz": 2.08}, "O2": {"Vzz_1e21_V_per_m2": 8.21, "asymmetry": 0.69, "Vzz_axis": "towards a neighbouring Te", "isotope": "17O", "quadrupole_coupling_size_MHz": 5.08, "highest_NQR_line_MHz": 1.42}}}, "structure": {"cell": {"a": 5.247, "c": 14.23}, "sites": [["Cd", "3a", 0, 0, 0], ["Ni", "3a", 0, 0, 0.2085], ["Ni", "3a", 0, 0, 0.7198], ["Te", "3a", 0, 0, 0.5203], ["O", "9b", 0.0176, 0.3385, 0.1212], ["O", "9b", 0.0691, 0.7016, 0.2766]], "relaxed_in": "r²SCAN+U (U = 2.4 eV on Ni)", "starting_structure": "a calculated one from the Alexandria database"}, "ground_state": {"method": "r²SCAN+U", "program": "our DFT code", "energy_above_hull_meV_per_atom": 8, "magnetic_order": "ferrimagnetic"}, "notes_on_the_results": {"notes": ["By Löwdin's projections, O1's p orbital along the axis of Vzz holds 1.51 electrons, and the two across it 1.83 each on average; O2's p orbital along the axis of Vzz holds 1.57 electrons, and the two across it 1.81 each on average. These counts move charge from anions to cations, so they compare only between sites with like neighbours, and to about 0.03 electron. In our tests such counts followed large changes of a gradient, but not always those of about 10%.", "The gradient at Ni1 and Ni2 is less sure than the known error says. In our repeats of gradients over 0.3 × 10²¹ V/m² that passed our other checks, our DFT code's and VASP's sizes differed by over a quarter at 17 of 48 sites of Ni and 12 of 44 of Ir, against 4% of all others.", "The remaining notes are on the crystal's structure and ground state.", "Its opposed Ni moments are equal, as in an antiferromagnet, and it counts as ferrimagnetic only because no symmetry relates their sites."]}, "run_times": {"this_property": ["Our DFT code, r²SCAN+U single point with electric field gradients (10 atoms, 7×7×7 k-mesh, spin-polarised): 47 s on 4 vCPUs (AMD EPYC).", "Our DFT code, r²SCAN+U single point (10 atoms, 7×7×7 k-mesh, spin-polarised): 55 s on 4 vCPUs (AMD EPYC).", "Together these used 6.8 vCPU-minutes."]}}